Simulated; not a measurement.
{"formula": "NiSb2O4", "space_group": "P4_2/mbc", "property": "relaxed structure and formation energy", "method": {"name": "r²SCAN+U (U = 2.4 eV on Ni)", "program": "dft", "known_error": "On oxides and halides with a U in our tests, it missed measured formation enthalpies by 0.03 eV per atom and volumes by 1% on average. Its competing phases and elements may have used any of our builds. Put on one zero, their energies agreed within 0.13 meV per atom in nine of ten, but about one magnetic run in fifty ended in another state."}, "notes": ["A learned potential took the relaxation's first steps, and DFT finished it. No distortion of lower symmetry was looked for, except any that an order of spins or orbitals brings, so the crystal may be unstable against one.", "The values with spin–orbit coupling rest on a further run, with no atom moved and the spins started along c. All the others leave it out.", "The hull is built from a list of measured and predicted phases of these elements, in the same method. Most of those were relaxed by a learned potential and then loosely by DFT, which in a few left the potential's cell as it was.", "The energies of the metals with a U, and of O₂, F₂ and Cl₂, each have a shift that is fitted to measured formation enthalpies.", "A label such as O1 counts that element's sites, in the structure's order.", "The formation energy is relative to Ni's fitted energy, rhombohedral Sb and O₂'s fitted energy.", "Our list of phases has no other structure of this formula, so none was compared.", "In our tests on oxides of divalent Mn or Ni, the gap in r²SCAN with a U was mostly too narrow, by up to 1.8 eV.", "r²SCAN+U can choose the wrong magnetic order, or give one to a crystal that really has none."], "structure": {"cell": {"a": 8.436, "c": 5.948}, "sites": [["Ni", "4d", 0, 0.5, 0.25], ["Sb", "8h", 0.1645, 0.1725, 0], ["O", "8g", 0.1767, 0.6767, 0.25], ["O", "8h", 0.1367, 0.4011, 0]], "relaxed_in": "r²SCAN+U (U = 2.4 eV on Ni)", "before_relaxation": {"source": "a measured one from the Crystallography Open Database", "space_group": "P4_2/mbc", "cell": {"a": 8.372, "c": 5.908}, "sites": [["Ni", "4d", 0, 0.5, 0.25], ["Sb", "8h", 0.1631, 0.1725, 0], ["O", "8g", 0.176, 0.676, 0.25], ["O", "8h", 0.1383, 0.4011, 0]]}}, "values": {"formation_energy_eV_per_atom": -1.448, "energy_above_hull_meV_per_atom": 0, "band_gap_eV": 2.44, "gap_is_direct": true, "least_direct_gap_eV": 2.44, "density_g_per_cm3": 5.75, "volume_Å3_per_atom": 15.12, "magnetic_order": "antiferromagnetic", "kind_of_order_is_decided_in_this_method": true, "net_moment_μB_per_formula_unit": 0.0, "formation_energy_with_spin_orbit_eV_per_atom": -1.439, "band_gap_with_spin_orbit_eV": 2.42, "dimensions_of_bonding": 3, "is_polar": false, "nearest_neighbours_Å": {"Sb–O": 1.94, "Ni–O": 2.06}, "neighbours": {"Ni": "6 O (4 at 2.06 and 2 at 2.11 Å) [NiO₆ octahedron, angles 84 to 96°]", "Sb": "3 O (1 at 1.94 and 2 at 2.00 Å) [SbO₃ trigonal pyramid]", "O1": "2 Sb at 2.00 Å and 1 Ni at 2.11 Å", "O2": "1 Sb at 1.94 Å and 2 Ni at 2.06 Å"}, "shortest_distances_of_other_pairs_Å": {"Ni–Ni": 2.97, "Ni–Sb": 3.43, "Sb–Sb": 3.55}, "lowest_mixture_of_other_formulas": [{"formula": "Sb2O3", "space_group": "Fd-3m", "share_of_atoms": 0.714, "formation_energy_eV_per_atom": -1.495, "structure_is_from": "the Materials Project"}, {"formula": "NiO", "space_group": "Fm-3m", "share_of_atoms": 0.286, "formation_energy_eV_per_atom": -1.234, "structure_is_from": "the Materials Project"}], "energy_above_that_mixture_meV_per_atom": -28}, "measured": ["Measured at an unlisted temperature: a = 8.372 Å and c = 5.908 Å (Gavarri, Journal of Solid State Chemistry 43, 12, 1982; COD 1534446). The relaxed volume is 2.2% larger. In the measured cell, the relaxed fractional coordinates put every atom within 0.02 Å of its measured place.", "The measured magnetic order is antiferromagnetic, in a C-type pattern (quoted by de Laune et al., Journal of Materials Chemistry C, 2016).", "A real order can be non-collinear, or repeat over a longer distance than any of the few arrangements that are calculated.", "Measured: volume 14.79 Å³/atom (diffraction)."], "notes_on_the_results": {"notes": ["Through its 6 O, Ni shares edges with 2 Ni, and corners with 8 Sb. Through its 3 O, Sb shares corners with 4 Ni and 2 Sb (Sb–O–Sb 125°).", "The relaxed crystal is itself among the listed phases, one from the Materials Project, and the Materials Project or the COD lists a sample in its space group.", "Occupations of the d shells' natural orbitals, out of 1 for each spin, with U = 2.4 eV on Ni: Ni, majority 1.00 × 3, 0.99 × 2 and minority 1.00 × 3, 0.15, 0.12.", "The band gap is direct, at Γ. The valence bands are as high at M, to within 0.01 eV."]}, "run_times": {"relaxation_and_ground_state": ["The learned potential PET-OMat, first guess at the structure, which DFT may not use (28 atoms): 13 s on 4 vCPUs (Intel Xeon).", "r²SCAN+U single point, 11 runs (28 atoms): from 12 s (24 k-points, light settings) to 2.0 min (175 k-points, spin-polarised) on 4 vCPUs, summing to 6.7 min.", "r²SCAN+U single point, 5 runs (56 atoms, spin-polarised, light settings): from 13 s to 17 s (both of those: 18 k-points) on 16 vCPUs (AMD EPYC), summing to 76 s.", "r²SCAN+U relaxation (28 atoms, 24 k-points, spin-polarised, 6 steps): 64 s on 4 vCPUs (Intel Xeon Platinum 8488C).", "r²SCAN+U single point with band energies (28 atoms, 175 k-points, bands at 80 k-points, spin-polarised): 69 s on 16 vCPUs (AMD EPYC).", "r²SCAN+U single point with band energies, 2 runs (28 atoms, spin-polarised): 25 s (16 k-points, bands at 10 k-points) and 2.2 min (175 k-points, bands at 28 k-points) on 4 vCPUs.", "r²SCAN+U+SOC single point with band energies (28 atoms, 16 k-points, bands at 10 k-points): 14 min on 4 vCPUs (Intel Xeon 6975P-C).", "Together these used 2.3 vCPU-hours."]}}